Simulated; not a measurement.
{"material": "amorphous Hf₀.₆La₀.₄O₁.₃₁N₀.₃₃ on GaN", "family": "amorphous insulators on GaN and silicon carbide", "design": {"channel": "GaN", "host": "Hf", "guest": "La", "share": 0.4, "nitrogen": 0.2}, "what": "one periodic stack of amorphous Hf₀.₆La₀.₄O₁.₃₁N₀.₃₃ and GaN(0001), with two interfaces", "formula": "Ga120Hf24La16H18N134O60", "method": "Quenched from the melt with the learned potential PET-MAD, and partly relaxed in r²SCAN with the channel's inner planes held. The barriers use this stack's line-up, HSE06 edges for the channel, and dielectric-dependent PBE0 edges for the vibrating glass. The channel is two mirrored halves, whose backs are capped with hydrogen and face each other across a gap.", "check_against_measurements": {"summary": "Barriers for holes were compared with 18 photoemission values from three groups, mostly of simple oxides on GaN. A change of insulator within one group's values was 0.63 eV off, against 1.03 eV for predicting no change, but among the metal oxides alone it was hardly better than predicting no change. Barriers for electrons failed the same check (1.6 eV off, no better than no change), and oxynitrides, the interface's own dipole and the other properties are unchecked.", "properties": {"barrier for holes": {"bar": "missed, with an error in a change of 0.63 eV, where 0.5 was allowed and predicting no change gives 1.03", "least_change_taken_as_resolved": "0.65 eV"}}, "failed": {"barrier for electrons": "an error in a change of 1.63 eV, against a bar of 0.50 and 1.60 for predicting no change"}}, "known_limit": "Against 12 measured cases on GaN and SiC, ten of this method's conduction edges were within about 0.8 eV, as often high as low. MgO's was about 3 eV too low, and that of an oxide of Al and Ti 1.5 eV too high. So a change in the barrier for electrons between insulators was no better than predicting none.", "caveats": ["By our own rule, a cell is partly crystallised if its cations' strongest Bragg peak is over half a perfect crystal's. Glassy ones have 0.15 to 0.4 of it, and some lie between.", "The hybrid's gaps of these glasses can miss those of real films by about 2 eV either way. Silica's is 9.9 eV against a measured 8.9 (Afanas'ev and Stesmans, 2000), and MgO's barriers on GaN are 2.3 eV for holes and 0.1 for electrons, against a measured 1.2 and 2.8 (Supardan and colleagues, 2019)."], "against_photoemission": "This very pair wasn't compared. In the check's HfO₂ on GaN, the barrier for holes is 0.31 eV above the median of 2 series of measurements (whose values span 1.3 eV). Nitrogen moves the valence edge, and this design may miss by another amount.", "quench_ps": 13.8, "partly_crystallised": false, "strongest_bragg_peak_of_the_cations": 0.232, "barriers_ev": {"electrons": 1.243, "holes": 0.02}, "r2scan_gap_at_one_k_point_ev": 1.743, "largest_force_left_ev_angstrom": 0.154, "structure_from_learned_potential": {"lattice_angstrom": [[9.567, 5.524, 0.0], [-9.567, 5.524, 0.0], [0.0, 0.0, 46.262]], "sites_fractional": [["Ga", 0.0008, 0.5015, 0.6062], ["Ga", 0.1659, 0.8355, 0.6064], ["Ga", 0.9984, 0.0008, 0.6062], ["Ga", 0.1664, 0.3344, 0.6074], ["Ga", 0.3331, 0.6672, 0.6071], ["Ga", 0.3292, 0.166, 0.6073], ["Ga", 0.498, 0.4987, 0.6058], ["Ga", 0.6666, 0.8344, 0.6054], ["Ga", 0.4985, 0.0021, 0.6084], ["Ga", 0.6646, 0.3339, 0.6053], ["Ga", 0.8329, 0.6675, 0.6059], ["Ga", 0.8355, 0.1705, 0.6053], ["N", 0.1672, 0.6689, 0.5935], ["N", 0.333, 0.0005, 0.5933], ["N", 0.1656, 0.1685, 0.5923], ["N", 0.3323, 0.5016, 0.5926], ["N", 0.4984, 0.8354, 0.5938], ["N", 0.4971, 0.3316, 0.5923], ["N", 0.6654, 0.6668, 0.5922], ["N", 0.8317, 0.0015, 0.5924], ["N", 0.6646, 0.1661, 0.5933], ["N", 0.8336, 0.4999, 0.5925], ["N", 0.0002, 0.8336, 0.5922], ["N", 0.0017, 0.3367, 0.5924], ["Ga", 0.1668, 0.667, 0.5506], ["Ga", 0.3335, 0.0004, 0.5507], ["Ga", 0.1667, 0.1671, 0.5505], ["Ga", 0.333, 0.5, 0.5505], ["Ga", 0.4993, 0.8336, 0.5508], ["Ga", 0.4991, 0.3329, 0.5502], ["Ga", 0.6666, 0.6666, 0.5501], ["Ga", 0.8334, 0.0002, 0.5501], ["Ga", 0.6659, 0.1662, 0.5505], ["Ga", 0.8336, 0.4999, 0.5502], ["Ga", 0.0004, 0.8336, 0.5502], ["Ga", 0.0009, 0.3339, 0.5502], ["N", 0.0, 0.5, 0.5365], ["N", 0.1667, 0.8333, 0.5365], ["N", 0.0, 0.0, 0.5365], ["N", 0.1667, 0.3333, 0.5365], ["N", 0.3333, 0.6667, 0.5365], ["N", 0.3333, 0.1667, 0.5365], ["N", 0.5, 0.5, 0.5365], ["N", 0.6667, 0.8333, 0.5365], ["N", 0.5, 0.0, 0.5365], ["N", 0.6667, 0.3333, 0.5365], ["N", 0.8333, 0.6667, 0.5365], ["N", 0.8333, 0.1667, 0.5365], ["Ga", 0.0, 0.5, 0.4942], ["Ga", 0.1667, 0.8333, 0.4942], ["Ga", 0.0, 0.0, 0.4942], ["Ga", 0.1667, 0.3333, 0.4942], ["Ga", 0.3333, 0.6667, 0.4942], ["Ga", 0.3333, 0.1667, 0.4942], ["Ga", 0.5, 0.5, 0.4942], ["Ga", 0.6667, 0.8333, 0.4942], ["Ga", 0.5, 0.0, 0.4942], ["Ga", 0.6667, 0.3333, 0.4942], ["Ga", 0.8333, 0.6667, 0.4942], ["Ga", 0.8333, 0.1667, 0.4942], ["N", 0.1667, 0.6667, 0.4804], ["N", 0.3333, 1.0, 0.4804], ["N", 0.1667, 0.1667, 0.4804], ["N", 0.3333, 0.5, 0.4804], ["N", 0.5, 0.8333, 0.4804], ["N", 0.5, 0.3333, 0.4804], ["N", 0.6667, 0.6667, 0.4804], ["N", 0.8333, 1.0, 0.4804], ["N", 0.6667, 0.1667, 0.4804], ["N", 0.8333, 0.5, 0.4804], ["N", 0.0, 0.8333, 0.4804], ["N", 1.0, 0.3333, 0.4804], ["Ga", 0.1667, 0.6667, 0.4381], ["Ga", 0.3333, 1.0, 0.4381], ["Ga", 0.1667, 0.1667, 0.4381], ["Ga", 0.3333, 0.5, 0.4381], ["Ga", 0.5, 0.8333, 0.4381], ["Ga", 0.5, 0.3333, 0.4381], ["Ga", 0.6667, 0.6667, 0.4381], ["Ga", 0.8333, 1.0, 0.4381], ["Ga", 0.6667, 0.1667, 0.4381], ["Ga", 0.8333, 0.5, 0.4381], ["Ga", 0.0, 0.8333, 0.4381], ["Ga", 1.0, 0.3333, 0.4381], ["N", 0.0, 0.5, 0.4242], ["N", 0.1667, 0.8333, 0.4242], ["N", 0.0, 0.0, 0.4242], ["N", 0.1667, 0.3333, 0.4242], ["N", 0.3333, 0.6667, 0.4242], ["N", 0.3333, 0.1667, 0.4242], ["N", 0.5, 0.5, 0.4242], ["N", 0.6667, 0.8333, 0.4242], ["N", 0.5, 0.0, 0.4242], ["N", 0.6667, 0.3333, 0.4242], ["N", 0.8333, 0.6667, 0.4242], ["N", 0.8333, 0.1667, 0.4242], ["Ga", 0.0, 0.5, 0.3819], ["Ga", 0.1667, 0.8333, 0.3819], ["Ga", 0.0, 0.0, 0.3819], ["Ga", 0.1667, 0.3333, 0.3819], ["Ga", 0.3333, 0.6667, 0.3819], ["Ga", 0.3333, 0.1667, 0.3819], ["Ga", 0.5, 0.5, 0.3819], ["Ga", 0.6667, 0.8333, 0.3819], ["Ga", 0.5, 0.0, 0.3819], ["Ga", 0.6667, 0.3333, 0.3819], ["Ga", 0.8333, 0.6667, 0.3819], ["Ga", 0.8333, 0.1667, 0.3819], ["N", 0.1667, 0.6667, 0.3681], ["N", 0.3333, 1.0, 0.3681], ["N", 0.1667, 0.1667, 0.3681], ["N", 0.3333, 0.5, 0.3681], ["N", 0.5, 0.8333, 0.3681], ["N", 0.5, 0.3333, 0.3681], ["N", 0.6667, 0.6667, 0.3681], ["N", 0.8333, 1.0, 0.3681], ["N", 0.6667, 0.1667, 0.3681], ["N", 0.8333, 0.5, 0.3681], ["N", 0.0, 0.8333, 0.3681], ["N", 1.0, 0.3333, 0.3681], ["H", 0.3333, 1.0, 0.346], ["H", 0.1667, 0.1667, 0.346], ["H", 0.3333, 0.5, 0.346], ["H", 0.5, 0.8333, 0.346], ["H", 0.6667, 0.6667, 0.346], ["H", 0.6667, 0.1667, 0.346], ["H", 0.8333, 0.5, 0.346], ["H", 0.0, 0.8333, 0.346], ["H", 1.0, 0.3333, 0.346], ["Ga", 0.0065, 0.5047, 0.0007], ["Ga", 0.1685, 0.832, 0.0016], ["Ga", 0.9993, 0.9952, 0.0023], ["Ga", 0.1678, 0.3312, 0.0032], ["Ga", 0.34, 0.6672, 0.9986], ["Ga", 0.3393, 0.1665, 0.0014], ["Ga", 0.4955, 0.4961, 0.9982], ["Ga", 0.6658, 0.8285, 0.9962], ["Ga", 0.5004, 0.9945, 0.9999], ["Ga", 0.6693, 0.3324, 0.9985], ["Ga", 0.8325, 0.6622, 0.9992], ["Ga", 0.8331, 0.1638, 0.0078], ["N", 0.1734, 0.6678, 0.0146], ["N", 0.3364, 0.9991, 0.0141], ["N", 0.1683, 0.1623, 0.0146], ["N", 0.3335, 0.4991, 0.0145], ["N", 0.5038, 0.8319, 0.0139], ["N", 0.5045, 0.3344, 0.0133], ["N", 0.6656, 0.6622, 0.0124], ["N", 0.8328, 0.9962, 0.0139], ["N", 0.6659, 0.1649, 0.0138], ["N", 0.8348, 0.4975, 0.0132], ["N", 0.9982, 0.8282, 0.0143], ["N", 0.9997, 0.3329, 0.0144], ["Ga", 0.1687, 0.6671, 0.0563], ["Ga", 0.3339, 0.9997, 0.0564], ["Ga", 0.1674, 0.1658, 0.0568], ["Ga", 0.3348, 0.5013, 0.0563], ["Ga", 0.5005, 0.8325, 0.0556], ["Ga", 0.5014, 0.3348, 0.0558], ["Ga", 0.6663, 0.6661, 0.055], ["Ga", 0.8322, 0.9968, 0.0569], ["Ga", 0.6643, 0.1665, 0.0568], ["Ga", 0.8334, 0.4999, 0.0557], ["Ga", 0.9994, 0.8315, 0.0565], ["Ga", 0.0013, 0.3351, 0.0574], ["N", 0.0, 0.5, 0.07], ["N", 0.1667, 0.8333, 0.07], ["N", 0.0, 0.0, 0.07], ["N", 0.1667, 0.3333, 0.07], ["N", 0.3333, 0.6667, 0.07], ["N", 0.3333, 0.1667, 0.07], ["N", 0.5, 0.5, 0.07], ["N", 0.6667, 0.8333, 0.07], ["N", 0.5, 0.0, 0.07], ["N", 0.6667, 0.3333, 0.07], ["N", 0.8333, 0.6667, 0.07], ["N", 0.8333, 0.1667, 0.07], ["Ga", 0.0, 0.5, 0.1123], ["Ga", 0.1667, 0.8333, 0.1123], ["Ga", 0.0, 0.0, 0.1123], ["Ga", 0.1667, 0.3333, 0.1123], ["Ga", 0.3333, 0.6667, 0.1123], ["Ga", 0.3333, 0.1667, 0.1123], ["Ga", 0.5, 0.5, 0.1123], ["Ga", 0.6667, 0.8333, 0.1123], ["Ga", 0.5, 0.0, 0.1123], ["Ga", 0.6667, 0.3333, 0.1123], ["Ga", 0.8333, 0.6667, 0.1123], ["Ga", 0.8333, 0.1667, 0.1123], ["N", 0.1667, 0.6667, 0.1261], ["N", 0.3333, 1.0, 0.1261], ["N", 0.1667, 0.1667, 0.1261], ["N", 0.3333, 0.5, 0.1261], ["N", 0.5, 0.8333, 0.1261], ["N", 0.5, 0.3333, 0.1261], ["N", 0.6667, 0.6667, 0.1261], ["N", 0.8333, 1.0, 0.1261], ["N", 0.6667, 0.1667, 0.1261], ["N", 0.8333, 0.5, 0.1261], ["N", 0.0, 0.8333, 0.1261], ["N", 1.0, 0.3333, 0.1261], ["Ga", 0.1667, 0.6667, 0.1684], ["Ga", 0.3333, 1.0, 0.1684], ["Ga", 0.1667, 0.1667, 0.1684], ["Ga", 0.3333, 0.5, 0.1684], ["Ga", 0.5, 0.8333, 0.1684], ["Ga", 0.5, 0.3333, 0.1684], ["Ga", 0.6667, 0.6667, 0.1684], ["Ga", 0.8333, 1.0, 0.1684], ["Ga", 0.6667, 0.1667, 0.1684], ["Ga", 0.8333, 0.5, 0.1684], ["Ga", 0.0, 0.8333, 0.1684], ["Ga", 1.0, 0.3333, 0.1684], ["N", 0.0, 0.5, 0.1823], ["N", 0.1667, 0.8333, 0.1823], ["N", 0.0, 0.0, 0.1823], ["N", 0.1667, 0.3333, 0.1823], ["N", 0.3333, 0.6667, 0.1823], ["N", 0.3333, 0.1667, 0.1823], ["N", 0.5, 0.5, 0.1823], ["N", 0.6667, 0.8333, 0.1823], ["N", 0.5, 0.0, 0.1823], ["N", 0.6667, 0.3333, 0.1823], ["N", 0.8333, 0.6667, 0.1823], ["N", 0.8333, 0.1667, 0.1823], ["Ga", 0.0, 0.5, 0.2246], ["Ga", 0.1667, 0.8333, 0.2246], ["Ga", 0.0, 0.0, 0.2246], ["Ga", 0.1667, 0.3333, 0.2246], ["Ga", 0.3333, 0.6667, 0.2246], ["Ga", 0.3333, 0.1667, 0.2246], ["Ga", 0.5, 0.5, 0.2246], ["Ga", 0.6667, 0.8333, 0.2246], ["Ga", 0.5, 0.0, 0.2246], ["Ga", 0.6667, 0.3333, 0.2246], ["Ga", 0.8333, 0.6667, 0.2246], ["Ga", 0.8333, 0.1667, 0.2246], ["N", 0.1667, 0.6667, 0.2384], ["N", 0.3333, 1.0, 0.2384], ["N", 0.1667, 0.1667, 0.2384], ["N", 0.3333, 0.5, 0.2384], ["N", 0.5, 0.8333, 0.2384], ["N", 0.5, 0.3333, 0.2384], ["N", 0.6667, 0.6667, 0.2384], ["N", 0.8333, 1.0, 0.2384], ["N", 0.6667, 0.1667, 0.2384], ["N", 0.8333, 0.5, 0.2384], ["N", 0.0, 0.8333, 0.2384], ["N", 1.0, 0.3333, 0.2384], ["H", 0.3333, 1.0, 0.2604], ["H", 0.1667, 0.1667, 0.2604], ["H", 0.3333, 0.5, 0.2604], ["H", 0.5, 0.8333, 0.2604], ["H", 0.6667, 0.6667, 0.2604], ["H", 0.6667, 0.1667, 0.2604], ["H", 0.8333, 0.5, 0.2604], ["H", 0.0, 0.8333, 0.2604], ["H", 1.0, 0.3333, 0.2604], ["O", 0.1622, 0.3122, 0.9636], ["La", 0.2126, 0.8804, 0.8755], ["Hf", 0.8283, 0.4952, 0.6707], ["O", 0.8708, 0.8169, 0.9045], ["La", 0.3083, 0.2114, 0.7392], ["O", 0.4546, 0.1686, 0.7006], ["O", 0.3496, 0.8253, 0.9084], ["O", 0.3184, 0.6565, 0.6483], ["O", 0.5146, 0.8348, 0.7789], ["O", 0.1534, 0.9965, 0.6963], ["O", 0.6781, 0.3207, 0.9586], ["O", 0.8244, 0.3928, 0.7832], ["O", 0.2174, 0.6893, 0.8509], ["O", 0.8484, 0.5729, 0.7398], ["N", 0.9904, 0.1691, 0.6972], ["N", 0.8335, 0.345, 0.6955], ["La", 0.8617, 0.4559, 0.9272], ["N", 0.5156, 0.3333, 0.8326], ["Hf", 0.5454, 0.8743, 0.9323], ["O", 0.6623, 0.8296, 0.6462], ["La", 0.1989, 0.4976, 0.7492], ["O", 0.6599, 0.4939, 0.6931], ["O", 0.8628, 0.8856, 0.8282], ["Hf", 0.1749, 0.1514, 0.9428], ["Hf", 0.9838, 0.8372, 0.6703], ["O", 0.5093, 0.641, 0.6977], ["N", 0.3492, 0.6692, 0.9574], ["Hf", 0.6812, 0.8849, 0.8017], ["Hf", 0.9996, 0.8284, 0.9356], ["O", 0.8228, 0.7912, 0.6988], ["O", 0.6432, 0.5077, 0.7863], ["Hf", 0.7856, 0.6822, 0.8104], ["O", 0.3107, 0.1978, 0.7903], ["O", 0.4931, 0.0959, 0.7942], ["La", 0.364, 0.3237, 0.8759], ["O", 0.3887, 0.4511, 0.7529], ["Hf", 0.9895, 0.3272, 0.6738], ["O", 0.6481, 0.9505, 0.8434], ["La", 0.8344, 0.9517, 0.8737], ["O", 0.8325, 0.0813, 0.7864], ["Hf", 0.6261, 0.3104, 0.794], ["N", 0.6671, 0.8305, 0.9564], ["O", 0.8444, 0.6627, 0.9583], ["La", 0.511, 0.159, 0.9269], ["Hf", 0.6627, 0.6714, 0.6676], ["O", 0.3456, 0.173, 0.9607], ["La", 0.495, 0.9814, 0.7492], ["O", 0.1385, 0.3452, 0.7921], ["Hf", 0.9312, 0.2987, 0.7991], ["O", 0.6627, 0.3484, 0.646], ["O", 0.3281, 0.3322, 0.6946], ["Hf", 0.1987, 0.6932, 0.9371], ["O", 0.6026, 0.2648, 0.7497], ["O", 0.0266, 0.4882, 0.82], ["O", 0.1683, 0.005, 0.9148], ["O", 0.6161, 0.8042, 0.8964], ["Hf", 0.6551, 0.1198, 0.8642], ["O", 0.1513, 0.5165, 0.9129], ["N", 0.4602, 0.0928, 0.8671], ["O", 0.2109, 0.1168, 0.848], ["La", 0.6403, 0.6117, 0.7382], ["Hf", 0.8061, 0.3746, 0.7379], ["O", 0.0082, 0.991, 0.9616], ["Hf", 0.1883, 0.6875, 0.6764], ["O", 0.1706, 0.8341, 0.6488], ["O", 0.1714, 0.5084, 0.6965], ["O", 0.1942, 0.278, 0.9105], ["O", 0.0639, 0.0798, 0.7537], ["Hf", 0.3402, 0.0044, 0.675], ["N", 0.8322, 0.668, 0.6468], ["La", 0.0681, 0.4201, 0.8647], ["O", 0.6034, 0.4122, 0.8973], ["Hf", 0.3375, 0.5024, 0.6712], ["O", 0.1592, 0.8263, 0.9616], ["O", 0.975, 0.7286, 0.7939], ["N", 0.3274, 0.1614, 0.6484], ["O", 0.042, 0.6995, 0.9111], ["La", 0.6915, 0.0149, 0.6753], ["Hf", 0.2919, 0.4773, 0.9362], ["La", 0.041, 0.7725, 0.7414], ["O", 0.304, 0.463, 0.8489], ["O", 0.8435, 0.1881, 0.6454], ["Hf", 0.1425, 0.1575, 0.6694], ["O", 0.5068, 0.9995, 0.9599], ["Hf", 0.4923, 0.3245, 0.6697], ["O", 0.7564, 0.7884, 0.7746], ["La", 0.4056, 0.4477, 0.8047], ["O", 0.4213, 0.5397, 0.9025], ["N", 0.9594, 0.3182, 0.7504], ["La", 0.0662, 0.0965, 0.8066], ["La", 0.437, 0.7032, 0.8627], ["O", 0.7198, 0.2627, 0.8288], ["O", 0.0005, 0.5056, 0.6478], ["O", 0.958, 0.206, 0.8388], ["Hf", 0.1251, 0.6941, 0.8099], ["O", 0.6462, 0.0539, 0.9069], ["N", 0.3095, 0.8421, 0.7041], ["La", 0.6456, 0.6379, 0.9262], ["O", 0.2252, 0.8997, 0.8225], ["O", 0.0072, 0.6716, 0.6929], ["Hf", 0.9124, 0.1221, 0.7385], ["O", 0.4946, 0.005, 0.6495], ["O", 0.8145, 0.5967, 0.8463], ["Hf", 0.3711, 0.1091, 0.8258], ["O", 0.0305, 0.5231, 0.9617], ["N", 0.1634, 0.3376, 0.6488], ["O", 0.1832, 0.6935, 0.7692], ["N", 0.4935, 0.4977, 0.6471], ["O", 0.4627, 0.4832, 0.9587], ["N", 0.9996, 0.9948, 0.6464], ["Hf", 0.6961, 0.4046, 0.8597], ["O", 0.5913, 0.6849, 0.8237], ["O", 0.7025, 0.0269, 0.7273], ["N", 0.8024, 0.3236, 0.8835]]}, "structure_after_r2scan": {"lattice_angstrom": [[9.567, 5.524, 0.0], [-9.567, 5.524, 0.0], [0.0, 0.0, 46.262]], "sites_fractional": [["Ga", 1.0, 0.5026, 0.6069], ["Ga", 0.1662, 0.8366, 0.6065], ["Ga", 0.999, 0.0022, 0.6064], ["Ga", 0.1666, 0.337, 0.6074], ["Ga", 0.3325, 0.6685, 0.6071], ["Ga", 0.3304, 0.1685, 0.6068], ["Ga", 0.4988, 0.5017, 0.6061], ["Ga", 0.667, 0.8361, 0.6056], ["Ga", 0.498, 0.0042, 0.6071], ["Ga", 0.6662, 0.3367, 0.6059], ["Ga", 0.8336, 0.6694, 0.6065], ["Ga", 0.8362, 0.1715, 0.606], ["N", 0.1664, 0.6696, 0.5935], ["N", 0.332, 0.0014, 0.5927], ["N", 0.1657, 0.1706, 0.5922], ["N", 0.3327, 0.5038, 0.5925], ["N", 0.4985, 0.8365, 0.5936], ["N", 0.4993, 0.3348, 0.5923], ["N", 0.6667, 0.6694, 0.5922], ["N", 0.8322, 0.0032, 0.5924], ["N", 0.6664, 0.169, 0.5933], ["N", 0.8343, 0.5021, 0.5927], ["N", 0.001, 0.8351, 0.5923], ["N", 0.0009, 0.3381, 0.5926], ["Ga", 0.1666, 0.667, 0.5508], ["Ga", 0.3331, 0.0003, 0.5506], ["Ga", 0.1667, 0.1675, 0.5506], ["Ga", 0.333, 0.5002, 0.5506], ["Ga", 0.4995, 0.8337, 0.5508], ["Ga", 0.4996, 0.3334, 0.5504], ["Ga", 0.6668, 0.6668, 0.5503], ["Ga", 0.8336, 0.0005, 0.5504], ["Ga", 0.6666, 0.1669, 0.5507], ["Ga", 0.8337, 0.5004, 0.5505], ["Ga", 0.0003, 0.8336, 0.5504], ["Ga", 0.0007, 0.3342, 0.5505], ["N", 0.0, 0.5, 0.5365], ["N", 0.1667, 0.8333, 0.5365], ["N", 0.0, 0.0, 0.5365], ["N", 0.1667, 0.3333, 0.5365], ["N", 0.3333, 0.6667, 0.5365], ["N", 0.3333, 0.1667, 0.5365], ["N", 0.5, 0.5, 0.5365], ["N", 0.6667, 0.8333, 0.5365], ["N", 0.5, 0.0, 0.5365], ["N", 0.6667, 0.3333, 0.5365], ["N", 0.8333, 0.6667, 0.5365], ["N", 0.8333, 0.1667, 0.5365], ["Ga", 0.0, 0.5, 0.4942], ["Ga", 0.1667, 0.8333, 0.4942], ["Ga", 0.0, 0.0, 0.4942], ["Ga", 0.1667, 0.3333, 0.4942], ["Ga", 0.3333, 0.6667, 0.4942], ["Ga", 0.3333, 0.1667, 0.4942], ["Ga", 0.5, 0.5, 0.4942], ["Ga", 0.6667, 0.8333, 0.4942], ["Ga", 0.5, 0.0, 0.4942], ["Ga", 0.6667, 0.3333, 0.4942], ["Ga", 0.8333, 0.6667, 0.4942], ["Ga", 0.8333, 0.1667, 0.4942], ["N", 0.1667, 0.6667, 0.4804], ["N", 0.3333, 1.0, 0.4804], ["N", 0.1667, 0.1667, 0.4804], ["N", 0.3333, 0.5, 0.4804], ["N", 0.5, 0.8333, 0.4804], ["N", 0.5, 0.3333, 0.4804], ["N", 0.6667, 0.6667, 0.4804], ["N", 0.8333, 1.0, 0.4804], ["N", 0.6667, 0.1667, 0.4804], ["N", 0.8333, 0.5, 0.4804], ["N", 0.0, 0.8333, 0.4804], ["N", 1.0, 0.3333, 0.4804], ["Ga", 0.1667, 0.6667, 0.4381], ["Ga", 0.3333, 1.0, 0.4381], ["Ga", 0.1667, 0.1667, 0.4381], ["Ga", 0.3333, 0.5, 0.4381], ["Ga", 0.5, 0.8333, 0.4381], ["Ga", 0.5, 0.3333, 0.4381], ["Ga", 0.6667, 0.6667, 0.4381], ["Ga", 0.8333, 1.0, 0.4381], ["Ga", 0.6667, 0.1667, 0.4381], ["Ga", 0.8333, 0.5, 0.4381], ["Ga", 0.0, 0.8333, 0.4381], ["Ga", 1.0, 0.3333, 0.4381], ["N", 0.0, 0.5, 0.4242], ["N", 0.1667, 0.8333, 0.4242], ["N", 0.0, 0.0, 0.4242], ["N", 0.1667, 0.3333, 0.4242], ["N", 0.3333, 0.6667, 0.4242], ["N", 0.3333, 0.1667, 0.4242], ["N", 0.5, 0.5, 0.4242], ["N", 0.6667, 0.8333, 0.4242], ["N", 0.5, 0.0, 0.4242], ["N", 0.6667, 0.3333, 0.4242], ["N", 0.8333, 0.6667, 0.4242], ["N", 0.8333, 0.1667, 0.4242], ["Ga", 0.0, 0.5, 0.3819], ["Ga", 0.1667, 0.8333, 0.3819], ["Ga", 0.0, 0.0, 0.3819], ["Ga", 0.1667, 0.3333, 0.3819], ["Ga", 0.3333, 0.6667, 0.3819], ["Ga", 0.3333, 0.1667, 0.3819], ["Ga", 0.5, 0.5, 0.3819], ["Ga", 0.6667, 0.8333, 0.3819], ["Ga", 0.5, 0.0, 0.3819], ["Ga", 0.6667, 0.3333, 0.3819], ["Ga", 0.8333, 0.6667, 0.3819], ["Ga", 0.8333, 0.1667, 0.3819], ["N", 0.1667, 0.6667, 0.3681], ["N", 0.3333, 1.0, 0.3681], ["N", 0.1667, 0.1667, 0.3681], ["N", 0.3333, 0.5, 0.3681], ["N", 0.5, 0.8333, 0.3681], ["N", 0.5, 0.3333, 0.3681], ["N", 0.6667, 0.6667, 0.3681], ["N", 0.8333, 1.0, 0.3681], ["N", 0.6667, 0.1667, 0.3681], ["N", 0.8333, 0.5, 0.3681], ["N", 0.0, 0.8333, 0.3681], ["N", 1.0, 0.3333, 0.3681], ["H", 0.3333, 1.0, 0.346], ["H", 0.1667, 0.1667, 0.346], ["H", 0.3333, 0.5, 0.346], ["H", 0.5, 0.8333, 0.346], ["H", 0.6667, 0.6667, 0.346], ["H", 0.6667, 0.1667, 0.346], ["H", 0.8333, 0.5, 0.346], ["H", 0.0, 0.8333, 0.346], ["H", 1.0, 0.3333, 0.346], ["Ga", 0.0054, 0.5037, 0.0003], ["Ga", 0.1677, 0.8311, 0.0011], ["Ga", 0.9986, 0.9942, 0.002], ["Ga", 0.1672, 0.3301, 0.0029], ["Ga", 0.3395, 0.6661, 0.9979], ["Ga", 0.3395, 0.166, 0.0006], ["Ga", 0.4948, 0.4952, 0.998], ["Ga", 0.6651, 0.8272, 0.9957], ["Ga", 0.5005, 0.9938, 0.9995], ["Ga", 0.669, 0.3314, 0.9979], ["Ga", 0.8317, 0.6612, 0.9987], ["Ga", 0.8327, 0.1635, 0.0072], ["N", 0.1728, 0.6672, 0.0143], ["N", 0.3361, 0.9984, 0.0137], ["N", 0.1685, 0.1613, 0.0145], ["N", 0.3329, 0.4983, 0.0144], ["N", 0.5032, 0.8311, 0.0137], ["N", 0.5043, 0.3334, 0.0131], ["N", 0.6652, 0.6612, 0.0124], ["N", 0.8324, 0.9958, 0.0137], ["N", 0.6655, 0.1642, 0.0137], ["N", 0.8342, 0.4968, 0.0131], ["N", 0.9977, 0.8274, 0.0142], ["N", 0.9996, 0.3324, 0.0144], ["Ga", 0.1687, 0.6671, 0.0559], ["Ga", 0.3338, 0.9997, 0.056], ["Ga", 0.1675, 0.1658, 0.0565], ["Ga", 0.3347, 0.5016, 0.0561], ["Ga", 0.5003, 0.8325, 0.0553], ["Ga", 0.501, 0.3346, 0.0554], ["Ga", 0.6662, 0.6659, 0.0548], ["Ga", 0.8321, 0.9968, 0.0566], ["Ga", 0.6643, 0.1666, 0.0565], ["Ga", 0.833, 0.4999, 0.0554], ["Ga", 0.9993, 0.8313, 0.0562], ["Ga", 0.0012, 0.3351, 0.0571], ["N", 0.0, 0.5, 0.07], ["N", 0.1667, 0.8333, 0.07], ["N", 0.0, 0.0, 0.07], ["N", 0.1667, 0.3333, 0.07], ["N", 0.3333, 0.6667, 0.07], ["N", 0.3333, 0.1667, 0.07], ["N", 0.5, 0.5, 0.07], ["N", 0.6667, 0.8333, 0.07], ["N", 0.5, 0.0, 0.07], ["N", 0.6667, 0.3333, 0.07], ["N", 0.8333, 0.6667, 0.07], ["N", 0.8333, 0.1667, 0.07], ["Ga", 0.0, 0.5, 0.1123], ["Ga", 0.1667, 0.8333, 0.1123], ["Ga", 0.0, 0.0, 0.1123], ["Ga", 0.1667, 0.3333, 0.1123], ["Ga", 0.3333, 0.6667, 0.1123], ["Ga", 0.3333, 0.1667, 0.1123], ["Ga", 0.5, 0.5, 0.1123], ["Ga", 0.6667, 0.8333, 0.1123], ["Ga", 0.5, 0.0, 0.1123], ["Ga", 0.6667, 0.3333, 0.1123], ["Ga", 0.8333, 0.6667, 0.1123], ["Ga", 0.8333, 0.1667, 0.1123], ["N", 0.1667, 0.6667, 0.1261], ["N", 0.3333, 1.0, 0.1261], ["N", 0.1667, 0.1667, 0.1261], ["N", 0.3333, 0.5, 0.1261], ["N", 0.5, 0.8333, 0.1261], ["N", 0.5, 0.3333, 0.1261], ["N", 0.6667, 0.6667, 0.1261], ["N", 0.8333, 1.0, 0.1261], ["N", 0.6667, 0.1667, 0.1261], ["N", 0.8333, 0.5, 0.1261], ["N", 0.0, 0.8333, 0.1261], ["N", 1.0, 0.3333, 0.1261], ["Ga", 0.1667, 0.6667, 0.1684], ["Ga", 0.3333, 1.0, 0.1684], ["Ga", 0.1667, 0.1667, 0.1684], ["Ga", 0.3333, 0.5, 0.1684], ["Ga", 0.5, 0.8333, 0.1684], ["Ga", 0.5, 0.3333, 0.1684], ["Ga", 0.6667, 0.6667, 0.1684], ["Ga", 0.8333, 1.0, 0.1684], ["Ga", 0.6667, 0.1667, 0.1684], ["Ga", 0.8333, 0.5, 0.1684], ["Ga", 0.0, 0.8333, 0.1684], ["Ga", 1.0, 0.3333, 0.1684], ["N", 0.0, 0.5, 0.1823], ["N", 0.1667, 0.8333, 0.1823], ["N", 0.0, 0.0, 0.1823], ["N", 0.1667, 0.3333, 0.1823], ["N", 0.3333, 0.6667, 0.1823], ["N", 0.3333, 0.1667, 0.1823], ["N", 0.5, 0.5, 0.1823], ["N", 0.6667, 0.8333, 0.1823], ["N", 0.5, 0.0, 0.1823], ["N", 0.6667, 0.3333, 0.1823], ["N", 0.8333, 0.6667, 0.1823], ["N", 0.8333, 0.1667, 0.1823], ["Ga", 0.0, 0.5, 0.2246], ["Ga", 0.1667, 0.8333, 0.2246], ["Ga", 0.0, 0.0, 0.2246], ["Ga", 0.1667, 0.3333, 0.2246], ["Ga", 0.3333, 0.6667, 0.2246], ["Ga", 0.3333, 0.1667, 0.2246], ["Ga", 0.5, 0.5, 0.2246], ["Ga", 0.6667, 0.8333, 0.2246], ["Ga", 0.5, 0.0, 0.2246], ["Ga", 0.6667, 0.3333, 0.2246], ["Ga", 0.8333, 0.6667, 0.2246], ["Ga", 0.8333, 0.1667, 0.2246], ["N", 0.1667, 0.6667, 0.2384], ["N", 0.3333, 1.0, 0.2384], ["N", 0.1667, 0.1667, 0.2384], ["N", 0.3333, 0.5, 0.2384], ["N", 0.5, 0.8333, 0.2384], ["N", 0.5, 0.3333, 0.2384], ["N", 0.6667, 0.6667, 0.2384], ["N", 0.8333, 1.0, 0.2384], ["N", 0.6667, 0.1667, 0.2384], ["N", 0.8333, 0.5, 0.2384], ["N", 0.0, 0.8333, 0.2384], ["N", 1.0, 0.3333, 0.2384], ["H", 0.3333, 1.0, 0.2604], ["H", 0.1667, 0.1667, 0.2604], ["H", 0.3333, 0.5, 0.2604], ["H", 0.5, 0.8333, 0.2604], ["H", 0.6667, 0.6667, 0.2604], ["H", 0.6667, 0.1667, 0.2604], ["H", 0.8333, 0.5, 0.2604], ["H", 0.0, 0.8333, 0.2604], ["H", 1.0, 0.3333, 0.2604], ["O", 0.1585, 0.3073, 0.9637], ["La", 0.2085, 0.871, 0.8752], ["Hf", 0.831, 0.5014, 0.6727], ["O", 0.8667, 0.8086, 0.9039], ["La", 0.2811, 0.1959, 0.737], ["O", 0.4544, 0.1751, 0.6997], ["O", 0.3457, 0.822, 0.9084], ["O", 0.3161, 0.6587, 0.6479], ["O", 0.5142, 0.8206, 0.7751], ["O", 0.1588, 0.0039, 0.6958], ["O", 0.6767, 0.317, 0.9582], ["O", 0.8156, 0.387, 0.7835], ["O", 0.2108, 0.6787, 0.8504], ["O", 0.8284, 0.5602, 0.7388], ["N", 0.0136, 0.1856, 0.6999], ["N", 0.8332, 0.3449, 0.6955], ["La", 0.8584, 0.4504, 0.9261], ["N", 0.5047, 0.3193, 0.8317], ["Hf", 0.5408, 0.8651, 0.9324], ["O", 0.6646, 0.8344, 0.6461], ["La", 0.1815, 0.4881, 0.7497], ["O", 0.6578, 0.4998, 0.6927], ["O", 0.8435, 0.8663, 0.8284], ["Hf", 0.1707, 0.1461, 0.9426], ["Hf", 0.9877, 0.8411, 0.6707], ["O", 0.5096, 0.6487, 0.6973], ["N", 0.3487, 0.6672, 0.9567], ["Hf", 0.6703, 0.8709, 0.8009], ["Hf", 0.9951, 0.8241, 0.9351], ["O", 0.829, 0.7941, 0.6999], ["O", 0.626, 0.4903, 0.7852], ["Hf", 0.7658, 0.6628, 0.8103], ["O", 0.2989, 0.1762, 0.7882], ["O", 0.4859, 0.0804, 0.7947], ["La", 0.3535, 0.3065, 0.8762], ["O", 0.3682, 0.439, 0.7525], ["Hf", 0.9899, 0.3284, 0.6744], ["O", 0.6301, 0.9328, 0.842], ["La", 0.8237, 0.9439, 0.8737], ["O", 0.8216, 0.0656, 0.7861], ["Hf", 0.6162, 0.2968, 0.7933], ["N", 0.6668, 0.8263, 0.9561], ["O", 0.8409, 0.6597, 0.958], ["La", 0.5101, 0.1509, 0.9256], ["Hf", 0.6657, 0.6781, 0.6685], ["O", 0.343, 0.1695, 0.9601], ["La", 0.4862, 0.9715, 0.748], ["O", 0.1184, 0.3106, 0.7927], ["Hf", 0.9141, 0.2818, 0.7997], ["O", 0.6672, 0.3565, 0.6462], ["O", 0.3326, 0.3389, 0.6937], ["Hf", 0.195, 0.6886, 0.9369], ["O", 0.5973, 0.2434, 0.7496], ["O", 0.0239, 0.4737, 0.819], ["O", 0.1639, 0.0022, 0.9144], ["O", 0.6071, 0.7909, 0.8966], ["Hf", 0.6479, 0.1066, 0.8633], ["O", 0.1492, 0.5126, 0.9126], ["N", 0.4565, 0.0868, 0.8669], ["O", 0.2029, 0.1084, 0.847], ["La", 0.6157, 0.5974, 0.7388], ["Hf", 0.7979, 0.3651, 0.7383], ["O", 0.0054, 0.987, 0.9616], ["Hf", 0.1922, 0.6934, 0.6773], ["O", 0.1717, 0.837, 0.6486], ["O", 0.1723, 0.5135, 0.6967], ["O", 0.1844, 0.2717, 0.9105], ["O", 0.0387, 0.0393, 0.7531], ["Hf", 0.341, 0.0105, 0.6744], ["N", 0.8348, 0.6729, 0.6473], ["La", 0.0594, 0.4049, 0.8647], ["O", 0.598, 0.4034, 0.8969], ["Hf", 0.3387, 0.5079, 0.6715], ["O", 0.156, 0.8224, 0.9614], ["O", 0.9595, 0.7168, 0.7942], ["N", 0.3309, 0.1682, 0.6475], ["O", 0.0387, 0.6955, 0.9109], ["La", 0.674, 0.0146, 0.6747], ["Hf", 0.2868, 0.4704, 0.9357], ["La", 0.9962, 0.7782, 0.7435], ["O", 0.2922, 0.4467, 0.8491], ["O", 0.8451, 0.1852, 0.6461], ["Hf", 0.1474, 0.1642, 0.6683], ["O", 0.5077, 0.9957, 0.9597], ["Hf", 0.495, 0.3311, 0.6697], ["O", 0.7536, 0.7738, 0.7734], ["La", 0.3845, 0.4236, 0.8043], ["O", 0.4159, 0.5271, 0.9024], ["N", 0.9459, 0.3053, 0.7519], ["La", 0.0511, 0.0758, 0.8066], ["La", 0.4269, 0.6877, 0.8622], ["O", 0.7133, 0.2504, 0.8283], ["O", 0.9969, 0.5053, 0.6481], ["O", 0.9357, 0.1837, 0.8409], ["Hf", 0.1101, 0.6813, 0.8099], ["O", 0.6423, 0.0428, 0.9056], ["N", 0.3309, 0.8539, 0.7016], ["La", 0.6405, 0.6277, 0.9255], ["O", 0.2103, 0.8872, 0.8228], ["O", 0.0114, 0.6783, 0.6937], ["Hf", 0.9054, 0.112, 0.7381], ["O", 0.4928, 0.0121, 0.6476], ["O", 0.8048, 0.5779, 0.8449], ["Hf", 0.3607, 0.0948, 0.8247], ["O", 0.0279, 0.5183, 0.9613], ["N", 0.1633, 0.3424, 0.6484], ["O", 0.1779, 0.6853, 0.7706], ["N", 0.4959, 0.5067, 0.647], ["O", 0.4591, 0.4797, 0.9589], ["N", 0.0033, 0.9982, 0.6464], ["Hf", 0.6851, 0.3889, 0.8593], ["O", 0.5742, 0.6674, 0.8216], ["O", 0.7028, 0.0238, 0.7251], ["N", 0.7954, 0.3138, 0.8835]]}, "definitions": "The barrier for holes is the channel's valence edge less the insulator's, and that for electrons is the insulator's conduction edge less the channel's. By our own rule, the glass's valence edge passes over one filled level for every 20 anions, which in oxides usually puts it 0.2 to 0.7 eV under the highest, and with nitrogen can put it further. Its conduction edge passes over up to as many empty levels that are spread over fewer than ten atoms.", "run_times": ["r²SCAN and HSE06 on the channel's crystal (4 atoms): 11 s on 16 vCPUs (Intel Xeon).", "melt, quench and vibrations of the glass with PET-MAD, 6 runs (100 atoms): 1,857 to 4,046 s each on 4 vCPUs (AMD EPYC).", "r²SCAN relaxation of the glass in the DFT code, 6 runs (100 atoms): 203 to 809 s each on 16 vCPUs (Intel Xeon).", "levels of the glass in the DFT code, once with HSE06 and twice with dielectric-dependent PBE0, 6 runs (100 atoms): 715 to 841 s each on 16 vCPUs (Intel Xeon).", "melt and quench of the insulator on the channel with PET-MAD, 10 runs (282 atoms): 498 to 2,034 s each on 16 vCPUs (AMD EPYC, Intel Xeon).", "r²SCAN relaxation of the stack in the DFT code, 10 runs (372 atoms): 534 to 1,043 s each on 16 vCPUs (AMD EPYC, Intel Xeon)."]}